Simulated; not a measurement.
{"material": "amorphous SiO₂/largely crystalline HfO₂ with an oxide layer of 50% Cs and 50% Gd", "family": "dipole layers between amorphous silica and largely crystalline hafnia", "design": {"dopant": "Gd", "codopant": "Cs", "share": 50}, "added_cations_1e14_per_cm2": {"Cs": 3.63, "Gd": 3.63}, "method": "Learned potentials made this structure. NEP89 quenched the two films, and PET-MAD relaxed them, and then, with every mass set to 25 u, melted the middle of the stack at 5000 K, held it at 3200 K for 4.5 ps, cooled it to 1400 K in 9 ps and then to 100 K, and relaxed it. r²SCAN in VASP at 420 eV (PAW, Γ point, dipole correction) then relaxed it for up to 12 steps, towards 0.12 eV/Å. Atoms tagged 0 stayed where the potentials put them, and those tagged 2 moved as one body. A threshold shift is the vacuum step of a blank, which is the same stack with a layer of HfO₂, less this stack's. The learned potential is poor for open 4f shells, so it melted Y in place of Gd, and only the DFT relaxation tells the two apart. There Gd is trivalent, with its 4f electrons held in the core, so their levels are left out of the gap. Our DFT code has no PAW file of Eu, Gd or Yb with 4f in the core, so VASP calculated these cells. The undoped ones are our DFT code's.", "check_against_measurements": "This method missed its check: for six elements, differences between mean shifts were 0.32 V off, where 0.25 was allowed and predicting no change gives 0.44. That supports a large change's direction, and not its size. The other quantities are unchecked. No measured shift was compared for Cs. Measured with Gd alone, in other stacks: about −0.35 V from a cap of unknown dose, though +0.11 V without the gate's silicon overlayer (Caraveo-Frescas et al., Applied Physics Letters, 2012).", "limits": "There is no silicon channel, gate metal or fixed charge, and the layer was put at the interface by hand. The potentials have no explicit long-range electrostatics. PET-MAD's energies favour large dipoles more than r²SCAN's do, so it probably exaggerates differences between layers. The slab's free faces can set its gap. The melt's height is fixed by an assumed volume for each oxide, which the added thickness mostly repeats.", "note": "This is one small glass. Its step scatters from glass to glass by 0.6 to 1.2 V, depending on the layer, so only the mean of many is a prediction. A state's shares are of its weight inside VASP's PAW spheres, and another division would give other shares.", "zero_of_the_shifts": "The blank only adds HfO₂ to HfO₂, which should shift nothing, yet its vacuum step lies 0.26 ± 0.05 V from that of the stack with no layer, for an unknown cause. So the zero of these shifts is unsure by about that much, and those from the blank were mostly more negative than the measured ones.", "threshold_shift_of_all_cells_V": {"mean": -1.103, "standard_error": 0.09, "cells": 126, "mean_from_the_stack_with_no_layer": -0.842}, "r2SCAN": {"vacuum_step_hafnia_less_silica_eV": 0.234, "slab_gap_eV": 3.805, "highest_filled_state_shares": {"O": 0.94, "Si": 0.0, "Hf": 0.06, "Cs": 0.0, "Gd": 0.0}, "lowest_empty_state_shares": {"O": 0.63, "Si": 0.31, "Hf": 0.0, "Cs": 0.01, "Gd": 0.06}, "threshold_shift_V": -1.184, "largest_force_left_eV_per_angstrom": 0.443, "dopants": {"Cs": {"effective_coordination_number": 8.03, "oxygen_bond_angstrom": 3.191, "share_of_its_oxygens_on_Si": 0.39, "share_of_its_oxygens_on_Hf": 0.64}, "Gd": {"effective_coordination_number": 4.56, "oxygen_bond_angstrom": 2.237, "share_of_its_oxygens_on_Si": 0.46, "share_of_its_oxygens_on_Hf": 0.46}}, "Si_O_Si_bridges": 43, "oxygens_on_one_Si": 9, "O_O_bonds": 0}, "structure_from_the_learned_potentials": {"cell_angstrom": [10.5, 10.5, 30.0], "elements": "O O O O Si O O Si O O O Si O O Si O O Si O O O O O O O O O O Si O Si O Si O O Si O Si O O O O Si O Si O O Si O O Si Si Si O O Si O O O O O Si Si O Si Si O Si Si Si O O O O O O O O O O Hf Hf Hf Hf Hf O Hf O O Hf Hf O O O O O O O O Hf O O O Hf Hf O Hf O O Hf Hf O Hf O O Hf O O O O O O Hf O O Hf Hf Hf O O Hf Hf Hf O Hf O O O O O O O O O Cs O O Cs O Gd O O Gd Gd Cs Gd O Cs O O", "tags": "0100001010110000100011001011011001110111011010101010100011111110001101102121212122212111221212222211221212211112222121111221121121112222111112211111111111111111", "positions_angstrom": [[1.927, 1.31, 7.723], [9.086, 9.988, 16.857], [3.949, 4.829, 5.952], [0.362, 1.265, 5.602], [1.901, 1.433, 6.091], [4.692, 8.739, 5.468], [7.775, 8.33, 15.295], [2.369, 4.428, 6.082], [1.332, 1.54, 12.05], [0.579, 6.617, 7.526], [10.325, 5.25, 9.597], [6.033, 6.901, 10.29], [9.398, 4.539, 7.303], [5.057, 4.369, 8.153], [8.849, 8.543, 6.148], [2.846, 0.21, 5.576], [1.268, 9.394, 12.252], [0.757, 1.27, 8.84], [10.086, 7.746, 5.427], [2.122, 8.178, 5.947], [9.565, 0.424, 12.031], [8.367, 0.178, 14.326], [7.41, 8.107, 5.515], [7.438, 3.297, 8.528], [4.5, 1.284, 11.911], [5.612, 6.641, 6.762], [4.914, 7.739, 9.451], [3.103, 7.474, 12.27], [5.364, 5.053, 6.722], [0.711, 4.165, 11.807], [4.574, 2.847, 11.524], [6.166, 9.104, 7.586], [8.04, 3.655, 7.051], [3.06, 3.309, 11.115], [9.098, 5.696, 12.083], [8.757, 8.252, 9.309], [9.86, 1.13, 8.035], [0.566, 0.146, 11.521], [5.231, 3.808, 12.597], [0.832, 2.653, 9.698], [2.357, 2.89, 5.529], [7.417, 7.616, 9.852], [7.877, 9.917, 15.745], [6.804, 4.389, 6.241], [1.493, 2.896, 11.165], [1.598, 4.3, 7.538], [4.918, 9.332, 12.235], [5.981, 8.136, 6.278], [7.002, 0.349, 11.903], [1.528, 5.65, 5.328], [5.476, 0.089, 11.444], [9.491, 1.085, 6.448], [6.137, 3.935, 9.254], [8.904, 10.156, 5.996], [3.611, 9.394, 7.774], [0.962, 7.053, 6.009], [5.538, 2.82, 10.206], [9.73, 8.807, 10.32], [0.875, 6.808, 11.359], [0.951, 0.122, 9.935], [6.416, 5.308, 10.102], [8.232, 0.901, 12.851], [4.609, 7.853, 12.739], [8.875, 8.168, 7.722], [4.966, 9.235, 8.665], [0.256, 5.11, 8.041], [5.698, 6.912, 11.884], [10.449, 5.5, 11.211], [3.306, 9.262, 6.175], [1.524, 7.795, 12.471], [5.305, 10.319, 9.814], [8.444, 2.309, 6.228], [2.577, 6.572, 24.61], [3.892, 2.032, 18.675], [2.573, 1.322, 24.613], [9.816, 6.414, 16.231], [6.074, 9.012, 24.669], [6.028, 8.147, 17.524], [4.322, 1.362, 22.659], [5.887, 7.694, 20.426], [9.575, 5.2, 23.139], [4.325, 2.615, 24.243], [0.826, 7.864, 24.241], [6.478, 3.967, 19.334], [7.824, 7.864, 24.241], [4.017, 2.63, 15.936], [1.074, 6.383, 17.142], [9.428, 0.267, 20.803], [7.824, 1.364, 22.658], [0.825, 2.614, 24.242], [2.289, 9.442, 19.1], [2.575, 9.012, 24.673], [6.551, 0.247, 16.241], [0.826, 4.086, 22.853], [0.821, 1.363, 22.657], [2.575, 3.763, 24.671], [9.573, 6.568, 24.611], [7.822, 6.614, 22.656], [0.872, 0.158, 18.41], [0.978, 6.68, 20.539], [6.073, 6.571, 24.611], [9.575, 3.76, 24.664], [0.704, 5.688, 18.883], [2.577, 10.45, 23.144], [9.578, 9.86, 18.931], [6.074, 1.322, 24.613], [6.074, 5.201, 23.14], [5.884, 2.496, 20.587], [8.265, 3.028, 19.619], [7.799, 6.622, 20.472], [4.378, 1.09, 20.384], [7.824, 9.337, 22.853], [6.075, 10.451, 23.143], [9.575, 9.008, 24.664], [6.075, 3.762, 24.668], [7.725, 1.408, 20.572], [4.322, 6.612, 22.654], [9.595, 5.835, 21.013], [7.615, 0.285, 18.899], [2.314, 4.966, 16.668], [6.205, 5.286, 21.037], [4.324, 4.085, 22.854], [4.324, 7.863, 24.241], [2.665, 0.082, 20.841], [4.532, 4.993, 19.053], [7.825, 2.615, 24.242], [6.33, 9.186, 19.183], [4.178, 4.258, 17.151], [4.325, 9.335, 22.854], [2.9, 7.698, 20.078], [4.809, 1.173, 16.966], [4.305, 6.338, 20.533], [9.576, 10.45, 23.141], [0.828, 9.337, 22.854], [2.575, 5.2, 23.141], [7.824, 4.087, 22.852], [0.487, 8.475, 19.69], [6.041, 3.242, 17.546], [6.073, 10.493, 20.984], [2.238, 8.022, 17.377], [7.712, 5.474, 14.622], [9.575, 1.318, 24.614], [0.824, 6.611, 22.656], [2.533, 5.375, 21.074], [1.201, 0.41, 15.242], [4.458, 10.046, 18.912], [8.266, 8.292, 19.452], [8.718, 2.794, 16.447], [7.529, 5.654, 18.715], [4.232, 8.14, 16.307], [0.91, 7.414, 13.91], [4.706, 7.651, 14.292], [9.247, 6.994, 14.229], [7.296, 4.456, 12.816], [0.934, 2.815, 19.965], [7.18, 6.463, 16.621], [3.702, 10.238, 16.304], [2.894, 4.819, 13.875], [5.083, 5.788, 16.355], [8.13, 2.491, 13.048]]}, "structure_after_r2SCAN": {"cell_angstrom": [10.5, 10.5, 30.0], "elements": "O O O O Si O O Si O O O Si O O Si O O Si O O O O O O O O O O Si O Si O Si O O Si O Si O O O O Si O Si O O Si O O Si Si Si O O Si O O O O O Si Si O Si Si O Si Si Si O O O O O O O O O O Hf Hf Hf Hf Hf O Hf O O Hf Hf O O O O O O O O Hf O O O Hf Hf O Hf O O Hf Hf O Hf O O Hf O O O O O O Hf O O Hf Hf Hf O O Hf Hf Hf O Hf O O O O O O O O O Cs O O Cs O Gd O O Gd Gd Cs Gd O Cs O O", "tags": "0100001010110000100011001011011001110111011010101010100011111110001101102121212122212111221212222211221212211112222121111221121121112222111112211111111111111111", "positions_angstrom": [[1.927, 1.31, 7.723], [9.022, 9.882, 16.828], [3.949, 4.829, 5.952], [0.362, 1.265, 5.602], [1.901, 1.433, 6.091], [4.692, 8.739, 5.468], [7.742, 8.297, 15.218], [2.369, 4.428, 6.082], [1.352, 1.499, 12.012], [0.579, 6.617, 7.526], [10.33, 5.242, 9.587], [6.076, 6.929, 10.276], [9.398, 4.539, 7.303], [5.057, 4.369, 8.153], [8.849, 8.543, 6.148], [2.846, 0.21, 5.576], [1.352, 9.359, 12.181], [0.757, 1.27, 8.84], [10.086, 7.746, 5.427], [2.122, 8.178, 5.947], [9.608, 0.324, 11.976], [8.398, 0.116, 14.255], [7.41, 8.107, 5.515], [7.438, 3.297, 8.528], [4.553, 1.27, 11.924], [5.612, 6.641, 6.762], [4.931, 7.735, 9.437], [3.191, 7.499, 12.197], [5.364, 5.053, 6.722], [0.692, 4.119, 11.79], [4.593, 2.837, 11.549], [6.166, 9.104, 7.586], [8.04, 3.655, 7.051], [3.076, 3.278, 11.119], [9.128, 5.731, 12.034], [8.821, 8.227, 9.316], [9.86, 1.13, 8.035], [0.616, 0.097, 11.482], [5.242, 3.796, 12.628], [0.847, 2.648, 9.688], [2.357, 2.89, 5.529], [7.44, 7.708, 9.878], [7.848, 9.876, 15.675], [6.804, 4.389, 6.241], [1.506, 2.868, 11.163], [1.598, 4.3, 7.538], [5.062, 9.311, 12.261], [5.981, 8.136, 6.278], [7.074, 0.362, 11.786], [1.528, 5.65, 5.328], [5.524, 0.081, 11.434], [9.491, 1.085, 6.448], [6.149, 3.956, 9.252], [8.904, 10.156, 5.996], [3.611, 9.394, 7.774], [0.962, 7.053, 6.009], [5.566, 2.864, 10.234], [9.907, 8.649, 10.283], [0.999, 6.718, 11.356], [0.979, 0.093, 9.891], [6.48, 5.358, 10.017], [8.293, 0.847, 12.792], [4.682, 7.832, 12.73], [8.875, 8.168, 7.722], [4.966, 9.235, 8.665], [0.256, 5.11, 8.041], [5.748, 6.88, 11.863], [10.484, 5.485, 11.2], [3.306, 9.262, 6.175], [1.611, 7.77, 12.433], [5.279, 10.325, 9.808], [8.444, 2.309, 6.228], [2.455, 6.276, 24.549], [3.874, 1.596, 18.585], [2.451, 1.027, 24.552], [9.831, 6.46, 16.229], [5.953, 8.716, 24.607], [6.039, 8.062, 17.43], [4.2, 1.066, 22.597], [5.756, 7.367, 20.346], [9.453, 4.905, 23.077], [4.203, 2.32, 24.182], [0.704, 7.568, 24.179], [6.332, 3.697, 19.288], [7.702, 7.569, 24.179], [3.871, 2.606, 15.845], [1.051, 6.341, 17.181], [9.282, -0.023, 20.748], [7.702, 1.069, 22.597], [0.703, 2.318, 24.18], [2.141, 9.157, 19.168], [2.454, 8.717, 24.611], [6.557, 0.269, 16.11], [0.704, 3.79, 22.791], [0.699, 1.068, 22.595], [2.453, 3.468, 24.609], [9.452, 6.273, 24.549], [7.7, 6.319, 22.594], [0.739, -0.103, 18.476], [0.844, 6.348, 20.494], [5.951, 6.276, 24.549], [9.453, 3.464, 24.602], [0.676, 5.402, 18.796], [2.455, 10.155, 23.082], [9.446, 9.589, 18.904], [5.953, 1.027, 24.552], [5.953, 4.905, 23.078], [5.744, 2.19, 20.506], [8.102, 2.754, 19.556], [7.665, 6.334, 20.427], [4.274, 0.749, 20.332], [7.702, 9.042, 22.791], [5.953, 10.156, 23.082], [9.454, 8.713, 24.603], [5.954, 3.467, 24.606], [7.583, 1.135, 20.522], [4.201, 6.317, 22.592], [9.469, 5.522, 20.944], [7.479, 0.004, 18.87], [2.36, 5.08, 16.536], [6.064, 4.979, 20.976], [4.203, 3.79, 22.792], [4.202, 7.567, 24.179], [2.531, -0.16, 20.846], [4.414, 4.8, 18.94], [7.703, 2.32, 24.18], [6.203, 8.914, 19.185], [4.17, 4.247, 16.994], [4.203, 9.04, 22.793], [2.725, 7.398, 20.116], [4.782, 1.161, 16.796], [4.16, 6.053, 20.5], [9.454, 10.155, 23.08], [0.707, 9.041, 22.793], [2.453, 4.905, 23.079], [7.702, 3.792, 22.79], [0.33, 8.114, 19.563], [5.9, 3.044, 17.465], [5.968, 10.202, 20.945], [2.176, 7.982, 17.392], [7.804, 5.44, 14.578], [9.453, 1.023, 24.552], [0.702, 6.316, 22.595], [2.413, 5.06, 21.018], [1.151, 0.234, 15.33], [4.269, 9.585, 18.995], [8.133, 8.001, 19.413], [8.661, 2.698, 16.437], [7.418, 5.367, 18.69], [4.175, 8.043, 16.305], [0.996, 7.432, 13.881], [4.744, 7.572, 14.269], [9.285, 7.035, 14.194], [7.37, 4.414, 12.801], [0.824, 2.521, 19.954], [7.258, 6.372, 16.635], [3.768, 10.164, 16.13], [2.875, 4.853, 13.79], [5.178, 5.678, 16.238], [8.218, 2.44, 12.967]]}, "run_times": ["melt and quench of 2 cells with the learned potential PET-MAD, 64 runs (160 atoms): 2,176 to 5,678 s each on 4 vCPUs (AMD EPYC, Intel Xeon).", "r²SCAN relaxation in VASP, 126 runs (160 atoms): 1,190 to 7,216 s each on 16 vCPUs (AMD EPYC, Intel Xeon).", "HSE06 single point in VASP, 4 runs (160 atoms): 1,273 to 1,780 s each on 16 vCPUs (AMD EPYC, Intel Xeon)."]}